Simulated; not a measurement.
{"formula": "BiCdSe2Br", "space_group": "Pnma", "property": "effective masses", "method": {"name": "r²SCAN+rVV10 without spin–orbit coupling or phonons, as the bare bands' conductivity masses, averaged over each edge's carriers at 300 K", "program": "The DFT code and BoltzTraP2 26.3.1", "known_error": "Without spin–orbit coupling, masses in compounds of Tl, Pb, Bi, Po or At can be far off, and in our tests on two lead chalcogenides were about four times the measured ones or more."}, "notes": ["A carrier's mass is the harmonic mean over directions.", "The distance to the next band is the least at one k-point, among the states within 0.1 eV of the edge.", "Spin–orbit coupling on its heavy atoms can change the masses markedly.", "The remaining notes are on the crystal's structure and ground state.", "Without spin–orbit coupling, the gap in r²SCAN+rVV10 of a compound of Pb, Bi or Po can be far wider than the real one, as it is in PbTe and Bi₂Te₃.", "With spin–orbit coupling a gap in r²SCAN+rVV10 is usually too narrow, so it needn't be nearer the real one than the gap without."], "caution": "The crystal's structure or ground state is in some doubt; see the notes after the results.", "structure": {"cell": {"a": 10.003, "b": 4.123, "c": 13.123}, "sites": [["Bi", "4c", 0.1926, 0.25, 0.0279], ["Cd", "4c", 0.4945, 0.25, 0.7634], ["Se", "4c", 0.2511, 0.25, 0.6703], ["Se", "4c", 0.4446, 0.25, 0.3862], ["Br", "4c", 0.0743, 0.25, 0.3961]], "relaxed_in": "r²SCAN+rVV10", "starting_structure": "a measured one from the Crystallography Open Database"}, "values": {"electron_mass_mₑ": 0.32, "electron_masses_by_direction_mₑ": {"along b": 0.16, "along a": 0.38, "along c": 2.3}, "electron_density_of_states_mass_mₑ": 0.66, "effective_density_of_conduction_states_at_300_K_per_cm3": 1.3e+19, "conduction_bottom_at": "Γ", "distance_to_the_next_conduction_band_eV": 0.0, "hole_mass_mₑ": 1.8, "hole_masses_by_direction_mₑ": {"along a": 1.4, "along c": 2.0, "along b": 2.2}, "hole_density_of_states_mass_mₑ": 2.7, "effective_density_of_valence_states_at_300_K_per_cm3": 1.1e+20, "valence_top_at": "Γ", "distance_to_the_next_valence_band_eV": 0.0}, "ground_state": {"method": "r²SCAN+rVV10", "program": "dft", "energy_above_hull_meV_per_atom": 0, "magnetic_order": "none"}, "notes_on_the_results": {"notes": ["The remaining notes are on the crystal's structure and ground state.", "The ground state's band edges weren't searched for again with spin–orbit coupling, so its gap with that may be too wide."]}, "run_times": {"this_property": ["r²SCAN+rVV10 single point with band energies, 6 runs (20 atoms, 20 k-points): from 15 s (bands at 30 k-points) to 68 s (bands at 320 k-points) on 16 vCPUs (AMD EPYC), summing to 4.5 min.", "r²SCAN+rVV10 single point with band energies (20 atoms, 20 k-points, bands at 2 k-points): 19 s on 4 vCPUs (AMD EPYC).", "BoltzTraP2, band interpolation and Boltzmann transport (20 atoms, 10 bands, 670 irreducible k-points): 13 s on 4 vCPUs (AMD EPYC).", "Together these used 73 vCPU-minutes."]}}